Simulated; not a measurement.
{"step": "Ta(CH3)3Cl2* + AlI3* → Ta(CH3)3Cl* + AlClI3*", "face": "Al₃Ta(110)", "about": "Part of a network of reactions for the thermal atomic layer deposition of Al3Ta on itself. The slab was cut from the crystal at rev-vdW-DF2's lattice (a = 3.846, c = 8.550 Å), and is 8.1 Å thick, with its lowest 57% of atoms held and Al outermost. In rev-vdW-DF2 it had the lowest surface energy of 23 endings of 9 low-index faces that aren't polar, each in its smallest cell, at chemical potentials midway between those of the film's equilibria with its two neighbouring solids. In rev-vdW-DF2's tests of this slab with Cl, CO and an adatom, a finer k-mesh than the energies' moved an energy of adsorption by up to 0.01 eV (0.7%), a wider cell (where the site was the same) by 0.01 eV (0.6%), and more held layers by 0.04 eV (2.3%), where the percentages are of those energies' mean size.", "method": "Plane-wave PAW DFT in our DFT code. rev-vdW-DF2 made the structures and vibrations, from starts that learned potentials proposed, and r²SCAN+rVV10, optB88-vdW and RPBE are single points on those structures. optB88-vdW is close kin to rev-vdW-DF2, so their agreement shows little, and RPBE has no dispersion, so it binds large fragments too weakly. A star marks what is adsorbed. Each fragment is alone in its cell on a clean face, where a film that grows is crowded and rough. Energies are electronic, with no zero-point energy unless they say so. The slab is Al88Ta24, with its lowest 64 atoms held, in a cell of 1.86 nm² by 27.5 Å, with a dipole correction. Its k-mesh is 2×2 shifted for structures and 3×3 shifted for energies, which are extrapolated from a Gaussian smearing of 0.2 eV. Each energy had a search for lower electronic states. rev-vdW-DF2's also tested for a magnet, and the other methods have spin only where it found one. Wavenumbers are with the slab held still, so by the reduced mass the stretch of a bond to one of its atoms is too low, by up to about half where that atom is much the lighter. Reactants and products are each at their lowest found, and apart, from runs that aren't among those timed here. For a metal complex that any cycle doses, a whole silane, H2, O2, O3 and N2O, that is only among the forms in which it lands from the gas. Atoms count as bonded within 1.22 times the sum of their covalent radii plus 0.1 Å, and hollows of different stacking aren't told apart.", "search": "The learned potential PET-MAD began 36 scans and 80 guesses with the bonds half made, and refined the lowest. DFT tried 1 of the lowest paths, and a lower one may exist. Moves between sites and conformers are taken to be faster than the step. One calculator jumped between all these structures, which is the likely cause of any warning on its trajectory's energy.", "known_errors": ["Against 15 barriers of small molecules on Ru, Rh, Ir and NiAl, derived from measurements (three are those of functionals that match molecular beams, one of them RPBE), the mean absolute error was 0.41 eV (46% of the mean size) in rev-vdW-DF2, 0.50 (55%) in r²SCAN+rVV10, 0.35 (39%) in optB88-vdW and 0.16 (18%) in RPBE. On average rev-vdW-DF2 put the 7 from the gas 0.56 eV (77%) too low, the 5 splittings on the surface 0.29 eV (31%) too low and the 3 recombinations 0.28 eV (22%) too high. In rev-vdW-DF2, 29 differences between them of over 0.2 eV (0.87 on average) were 58% off, and 86% had the right sign. So rev-vdW-DF2 missed our pass mark (0.2 eV and 25%, with differences under 50% off and 85% right in sign). RPBE met it. Trends between faces are barely tested. No measured case had a halogen, a precursor or a large ligand, or was on Mo or a silicide.", "In all 26 whole reactions that were checked against tabulated enthalpies (of metal halides, carbonyls and RuO₄), all four methods put the way from the gaseous precursor to the film too far uphill, by a mean 1.6 to 1.9 eV a molecule (47% to 57% of the mean size). Their spread doesn't show this error, and how it's shared among the steps is unknown.", "A random 162 steps were searched again on PET-MAD alone, about three times as hard and from another seed. In rev-vdW-DF2 its top was over 0.1 eV lower (about 14% of a typical barrier) in 24, and that much higher in 11. Only 10 of the lower ones were converged saddles that lead to the products, and those were at most 0.5 eV lower.", "As a test of the program alone, VASP made r²SCAN+rVV10 single points on the same structures for 1099 steps of smaller fragments without spin. Its barriers differed from our DFT code's by a mean 0.004 eV (0.6% of their mean size), and by at most 0.03."], "outcome": "In DFT a rough band between a minimum of the reactants and one of the products showed no saddle above both, so the top is the highest minimum on it.", "top_above_the_reactants_eV": {"r²SCAN+rVV10": 0.72, "optB88-vdW": 0.63, "RPBE": 0.76}, "reaction_energy_eV": {"rev-vdW-DF2": -1.24, "r²SCAN+rVV10": -1.18, "optB88-vdW": -1.08, "RPBE": -0.28, "range": "0.96 eV, 102% of their mean size (0.16 eV without RPBE)", "signs": "agree"}, "rates": {"about": "By transition-state theory, at kT/h over the highest in free energy of the top and the two sides, with no tunnelling, diffusion or count of equivalent paths. Where two fragments meet, a constant is per site, and is to be multiplied by both coverages. The adsorbate's atoms vibrate harmonically on a rigid slab, with imaginary modes and those under 50 cm⁻¹ raised to that, which understates the entropy of what is loosely bound.", "°C": [200, 300, 400], "forward": {"rev-vdW-DF2_zero_point_change_to_the_top_eV": -0.1, "rev-vdW-DF2_prefactor_over_the_top_at_300_°C_per_s": "2.6e+14", "log10_rate_constant_per_s": {"rev-vdW-DF2": [8.0, 9.2, 10.1], "r²SCAN+rVV10": [7.6, 9.0, 9.9], "optB88-vdW": [8.5, 9.7, 10.5], "RPBE": [7.2, 8.6, 9.6], "range": [1.3, 1.1, 0.9], "range_without_RPBE": [0.9, 0.7, 0.6]}}, "backward": {"rev-vdW-DF2_zero_point_change_to_the_top_eV": -0.12, "rev-vdW-DF2_prefactor_over_the_top_at_300_°C_per_s": "9.4e+16", "log10_rate_constant_per_s": {"rev-vdW-DF2": [-2.4, 1.2, 3.7], "r²SCAN+rVV10": [-2.2, 1.4, 3.9], "optB88-vdW": [-0.2, 3.0, 5.3], "RPBE": [7.0, 9.0, 10.3], "range": [9.4, 7.8, 6.6], "range_without_RPBE": [2.2, 1.8, 1.6]}}}, "in_rev-vdW-DF2": {"apart": {"Ta(CH3)3Cl2*": "Cl to 1 Al", "AlI3*": "Al to 4 Al and 1 Ta; I to 2 Al; I to 1 Al (×2)", "AlClI3*": "Al to 4 Al and 1 Ta; I to 2 Al (×2)", "Ta(CH3)3Cl*": "Ta to 4 Al and 1 Ta; C to 1 Al (×3); Cl to 1 Al"}, "along_the_path": {"before": {"eV_against_the_top_on_the_structures_mesh": -0.74, "parting_Ta1–Cl14_Å": 2.4, "forming_Cl14–Al16_Å": 4.7, "bonded": "Cl to 1 Al; Al to 4 Al and 1 Ta; I to 1 Al (×2); I to 2 Al"}, "top": {"eV_against_the_top_on_the_structures_mesh": 0.0, "parting_Ta1–Cl14_Å": 3.87, "forming_Cl14–Al16_Å": 2.39, "bonded": "Cl to 1 Al; Al to 4 Al and 1 Ta; I to 1 Al (×2); I to 2 Al"}, "after": {"eV_against_the_top_on_the_structures_mesh": 0.0, "parting_Ta1–Cl14_Å": 3.87, "forming_Cl14–Al16_Å": 2.39, "bonded": "Cl to 1 Al; Al to 4 Al and 1 Ta; I to 1 Al (×2); I to 2 Al"}}, "at_the_top": {"bonds_to_the_slab_Å": {"Cl14–Al(s)": [2.44], "Al16–Ta(s)": [2.69], "Al16–Al(s)": [2.85, 2.97, 2.98, 3.15], "I17–Al(s)": [2.9], "I18–Al(s)": [2.74, 2.95], "I19–Al(s)": [2.9]}, "own_bonds_Å": {"Ta1–C2": 2.11, "Ta1–C6": 2.11, "Ta1–C10": 2.11, "Ta1–Cl15": 2.27, "Cl14–Al16": 2.39, "Al16–I17": 2.7, "Al16–I19": 2.72}, "bader_charge_e": -1.52, "bader_charges_e": {"Ta1": 2.08, "C2": -0.49, "C6": -0.51, "C10": -0.51, "Cl14": -0.88, "Cl15": -0.54, "Al16": 1.21, "I17": -0.71, "I18": -0.7, "I19": -0.7}, "work_function_eV": {"clean": 4.01, "with_it": 3.9}, "d_band_centre_of_the_bonded_atoms_when_clean_eV": 0.47, "moment_of_the_cell_μB": 0.63, "largest_move_of_a_slab_atom_Å": 0.11, "wavenumbers_cm-1": "21i 14 18 21 28 31 36 39 47 50 53 55 61 65 71 77 92 101 110 118 125 131 134 147 163 165 240 275 294 366 374 390 445 478 492 527 549 556 560 1137 1143 1155 1321 1330 1333 1340 1353 1355 2853 2856 2895 2915 2929 2951 2959 2969 2975", "structure_Å": "Ta1 0.00 0.00 4.58; C2 -1.33 -1.12 5.79; H3 -1.97 -1.75 5.16; H4 -1.98 -0.45 6.38; H5 -0.78 -1.76 6.50; C6 -1.09 1.33 3.36; H7 -1.63 0.77 2.57; H8 -0.41 2.05 2.87; H9 -1.84 1.91 3.94; C10 1.12 -1.33 3.38; H11 1.63 -2.10 3.99; H12 0.46 -1.83 2.65; H13 1.89 -0.79 2.81; Cl14 -2.41 -2.06 2.36; Cl15 1.40 1.20 5.91; Al16 -4.64 -2.21 1.51; I17 -5.16 -4.43 2.96; I18 -8.54 -2.13 2.55; I19 -5.19 0.08 2.89; Al(s) -2.37 -1.34 0.03; Ta(s) -4.85 -2.19 -1.17; Al(s) -4.60 0.39 0.07; Al(s) -5.11 -4.78 0.09; Al(s) -7.30 -3.04 0.04; Al(s) -9.42 -1.32 0.09"}}, "notes": ["Ta(CH3)3Cl2* is taken as it lands from the gas, with no full bond from its Ta to the slab. A form with one may be much lower, and may be the one in which it lands on another face.", "Whatever has over nine atoms other than H is in a wider cell than the rest. Each energy is taken against its own cell's clean slab.", "Past the top further bonds part, to give Ta(CH3)3Cl* + AlClI2* + I*, so the path doesn't end at the equation's products, and any backward rate follows only from detailed balance."], "doubts": ["Some of these results are doubtful; see the notes after them."], "notes_on_the_results": {"doubts": ["AlClI3* is 0.37 eV higher in rev-vdW-DF2 in the lowest pose found with no bond past the usual limit."]}, "run_times": ["a search for a fragment's poses with the learned potential PET-MAD (127 atoms): 844 s on 16 vCPUs (AMD EPYC).", "a search for a step's saddles with the learned potential PET-MAD (131 atoms): 6,612 s on 16 vCPUs (Intel Xeon).", "rev-vdW-DF2 search for a saddle and its ends in our DFT code, with the learned potential PET-MAD choosing the steps (131 atoms): 7,819 s on 16 vCPUs (Intel Xeon).", "rev-vdW-DF2 relaxation of a slab in our DFT code (112 atoms): 74 s on 16 vCPUs (AMD EPYC).", "rev-vdW-DF2 single point on a slab in our DFT code, with a search for lower electronic states, 2 runs (112 atoms): 42 to 577 s each on 16 vCPUs (AMD EPYC).", "r²SCAN+rVV10 single point on a slab in our DFT code, with a search for lower electronic states (112 atoms): 257 s on 16 vCPUs (AMD EPYC).", "optB88-vdW single point on a slab in our DFT code, with a search for lower electronic states (112 atoms): 103 s on 16 vCPUs (AMD EPYC).", "RPBE single point on a slab in our DFT code, with a search for lower electronic states (112 atoms): 89 s on 16 vCPUs (Intel Xeon).", "rev-vdW-DF2 single point on a slab in our DFT code, with a search for lower electronic states (131 atoms): 324 s on 32 vCPUs (AMD EPYC).", "r²SCAN+rVV10 single point on a slab in our DFT code, with a search for lower electronic states (131 atoms): 735 s on 32 vCPUs (AMD EPYC).", "optB88-vdW single point on a slab in our DFT code, with a search for lower electronic states (131 atoms): 401 s on 32 vCPUs (Intel Xeon).", "RPBE single point on a slab in our DFT code, with a search for lower electronic states (131 atoms): 223 s on 32 vCPUs (AMD EPYC).", "rev-vdW-DF2 force constants of an adsorbate by finite differences in our DFT code, 4 runs (131 atoms): 974 to 1,700 s each on 16 vCPUs (AMD EPYC)."]}